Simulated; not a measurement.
{"formula": "Y2IrPdC", "space_group": "P4/mmm", "property": "relaxed structure and formation energy", "method": {"name": "r²SCAN", "program": "dft", "known_error": "On alloys and other crystals with few anions or none in our tests, it missed measured formation enthalpies by 0.05 eV per atom and volumes by 1.5% on average. Its competing phases and elements may have used any of our builds. Put on one zero, their energies agreed within 0.13 meV per atom in nine of ten, but about one magnetic run in fifty ended in another state."}, "notes": ["A learned potential took the relaxation's first steps, and DFT finished it. No distortion of lower symmetry was looked for, except any that an order of spins or orbitals brings, so the crystal may be unstable against one.", "The values with spin–orbit coupling rest on a further run, with no atom moved. All the others leave it out.", "The hull is built from a list of measured and predicted phases of these elements, in the same method. Most of those were relaxed by a learned potential and then loosely by DFT, which in a few left the potential's cell as it was.", "In our tests the cohesive energies of 22 transition metals missed by 0.4 eV per atom on average, and a compound carries its elements' errors in proportion.", "The states at the Fermi level are averaged over about 0.1 eV.", "Our list of phases has no other structure of this formula, so none was compared."], "structure": {"cell": {"a": 4.978, "c": 3.809}, "sites": [["Y", "2e", 0, 0.5, 0.5], ["Ir", "1a", 0, 0, 0], ["Pd", "1c", 0.5, 0.5, 0], ["C", "1b", 0, 0, 0.5]], "relaxed_in": "r²SCAN", "before_relaxation": {"source": "a calculated one from the Alexandria database", "space_group": "P4/mmm", "cell": {"a": 5.006, "c": 3.833}, "sites": [["Y", "2e", 0, 0.5, 0.5], ["Ir", "1a", 0, 0, 0], ["Pd", "1c", 0.5, 0.5, 0], ["C", "1b", 0, 0, 0.5]]}}, "values": {"formation_energy_eV_per_atom": -0.754, "energy_above_hull_meV_per_atom": 13, "cohesive_energy_eV_per_atom": 6.17, "band_gap_eV": 0.0, "states_at_fermi_level_per_eV_per_atom": 0.37, "unenhanced_sommerfeld_coefficient_mJ_per_K2_per_mol_of_atoms": 0.88, "density_g_per_cm3": 8.59, "volume_Å3_per_atom": 18.88, "magnetic_order": "none", "formation_energy_with_spin_orbit_eV_per_atom": -0.752, "band_gap_with_spin_orbit_eV": 0.0, "states_at_fermi_level_with_spin_orbit_per_eV_per_atom": 0.38, "dimensions_of_bonding": 3, "is_polar": false, "nearest_neighbours_Å": {"Ir–C": 1.9, "Y–C": 2.49, "Y–Pd": 3.13}, "neighbours": {"Y": "2 C at 2.49 Å (180° apart), 4 Ir at 3.13 Å, 4 Pd at 3.13 Å and 4 Y at 3.52 Å", "Ir": "2 C at 1.90 Å (180° apart), 8 Y at 3.13 Å and 4 Pd at 3.52 Å", "Pd": "8 Y at 3.13 Å and 4 Ir at 3.52 Å", "C": "2 Ir at 1.90 Å (180° apart) and 4 Y at 2.49 Å [CIr₂Y₄ octahedron]"}, "shortest_distances_of_other_pairs_Å": {"Ir–Ir": 3.81, "Pd–Pd": 3.81}, "lowest_mixture_of_other_formulas": [{"formula": "Y4C7", "space_group": "P2_1/c", "share_of_atoms": 0.314, "formation_energy_eV_per_atom": -0.451, "structure_is_from": "the Materials Project"}, {"formula": "Y2IrPd", "space_group": "Fm-3m", "share_of_atoms": 0.292, "formation_energy_eV_per_atom": -0.924, "structure_is_from": "the Materials Project"}, {"formula": "Y3Pd5", "space_group": "Cmcm", "share_of_atoms": 0.203, "formation_energy_eV_per_atom": -0.93, "structure_is_from": "Alexandria"}, {"formula": "YIr2", "space_group": "Fd-3m", "share_of_atoms": 0.191, "formation_energy_eV_per_atom": -0.872, "structure_is_from": "the Materials Project"}], "energy_above_that_mixture_meV_per_atom": 13}, "notes_on_the_results": {"notes": ["The formation energy is relative to hcp Y (ferromagnetic in r²SCAN, unlike the real metal; the moments lower that metal by about 40 meV per Y atom), fcc Ir, fcc Pd (ferromagnetic in r²SCAN, unlike the real metal; the moments lower that metal by about 10 meV per Pd atom) and graphite.", "No lower state came from starting with parallel or opposed spins."]}, "run_times": {"relaxation_and_ground_state": ["The learned potential PET-MAD, first guess at the structure, which DFT may not use (5 atoms): 11 s on 4 vCPUs (Intel Xeon).", "r²SCAN single point, 13 runs: from 6 s (5 atoms, 350 k-points, light settings) to 19 s (10 atoms, 192 k-points, spin-polarised, light settings) on 4 vCPUs (AMD EPYC), summing to 2.4 min.", "r²SCAN relaxation, 2 runs (5 atoms): 12 s (384 k-points, 5 steps) and 18 s (882 k-points, 4 steps) on 4 vCPUs (AMD EPYC).", "r²SCAN single point with band energies (5 atoms, 448 k-points, bands at 228 k-points): 10 s on 4 vCPUs (AMD EPYC).", "r²SCAN single point with density of states (5 atoms, 250 k-points, 2,000-point k-mesh for the density of states): 11 s on 4 vCPUs (AMD EPYC).", "r²SCAN+SOC single point with density of states (5 atoms, 250 k-points, 2,000-point k-mesh for the density of states): 14 s on 16 vCPUs (AMD EPYC).", "Together these used 17 vCPU-minutes."]}}